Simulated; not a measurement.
{"formula": "Fe2VS4", "space_group": "P-1", "property": "electric field gradients and quadrupole couplings", "method": {"name": "r²SCAN", "program": "dft", "known_error": "In our tests on 74 crystals, none a known magnet or with a U, 83 quadrupole couplings lay typically 10% from the measured ones, but small ones can be far off, and in four salts with nearly degenerate d orbitals Fe's Mössbauer splittings were mostly 1.6 to 3 times too large."}, "notes": ["The gradients are for atoms at rest. Vzz is the tensor's principal value of largest size. A coupling is the size of eQVzz/h, for the isotope's tabulated quadrupole moment Q (Stone, IAEA, INDC(NDS)-0833, 2021). A site's number counts its element's sites in the structure's order.", "The gradients are those of the magnetic state, whose order, uneven filling of the orbitals or slight distortion can give a site a gradient or an asymmetry that the structure's symmetry forbids. Where it makes a site's atoms differ, the largest is given. An NQR line leaves out the hyperfine field of that order, which would split it.", "The remaining notes are on the crystal's structure and ground state.", "Without a U, r²SCAN can turn an insulating sulfide or selenide with moments into a metal, as r²SCAN did GaV₄S₈ in our tests, though most such metals had no gap in HSE06 either.", "r²SCAN can give a metal moments that are too large, or that the real one lacks, and can choose the wrong order."], "caution": "Some of these results are doubtful; see the notes after them.", "values": {"sites": {"Fe": {"Vzz_1e21_V_per_m2": -4.97, "asymmetry": 0.9}, "V": {"Vzz_1e21_V_per_m2": -2.98, "asymmetry": 0.77, "Vzz_axis": "at 87° to its shortest bond (to S)", "isotope": "51V", "quadrupole_coupling_size_MHz": 3.75, "highest_NQR_line_MHz": 0.752}, "S1": {"Vzz_1e21_V_per_m2": -1.21, "asymmetry": 0.88, "isotope": "33S", "quadrupole_coupling_size_MHz": 2.03, "highest_NQR_line_MHz": 1.14}, "S2": {"Vzz_1e21_V_per_m2": -0.81, "asymmetry": 0.76, "isotope": "33S", "quadrupole_coupling_size_MHz": 1.36, "highest_NQR_line_MHz": 0.742}}}, "structure": {"cell": {"a": 3.495, "b": 6.028, "c": 6.415, "alpha": 63.61, "beta": 74.92, "gamma": 88.85}, "sites": [["Fe", "2i", 0.3022, 0.3008, 0.4657], ["V", "1a", 0, 0, 0], ["S", "2i", 0.1024, 0.4453, 0.7661], ["S", "2i", 0.3722, 0.0286, 0.2647]], "relaxed_in": "r²SCAN", "starting_structure": "a guess, made by putting other elements into a known structure and scaling its cell"}, "ground_state": {"method": "r²SCAN", "program": "dft", "energy_above_hull_meV_per_atom": 71, "magnetic_order": "antiferromagnetic"}, "notes_on_the_results": {"notes": ["By Löwdin's projections, V's d orbitals hold 3.74 electrons, and dxy + dx²−y² − (dxz + dyz)/2 − dz² is −0.22, with z along the axis of Vzz. These counts move charge from anions to cations, so they compare only between sites with like neighbours, and to about 0.03 electron. A positive imbalance makes Vzz more positive, but uneven p orbitals, which aren't counted, often outweigh it.", "At Fe, S1 and S2, a coarser mesh of k-points may change the gradient by up to a quarter, or by 0.04 × 10²¹ V/m² where it is small.", "Where the asymmetry is near 1, Vzz's sign and axis say little.", "The remaining notes are on the crystal's structure and ground state.", "The crystal's relaxation began in space group C2/m with 7 atoms in the primitive cell, and didn't keep that symmetry.", "Another structure of this formula, one from the Materials Project in space group Cm, lies 24 meV per atom below the crystal."]}, "run_times": {"this_property": ["r²SCAN single point with electric field gradients, 2 runs (14 atoms, spin-polarised): 55 s (432 k-points) and 1.9 min (880 k-points) on 16 vCPUs (AMD EPYC).", "r²SCAN single point (14 atoms, 480 k-points, spin-polarised): 68 s on 16 vCPUs (AMD EPYC).", "Together these used 63 vCPU-minutes."]}}